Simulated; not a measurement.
{"material": "amorphous Sr₀.₇Dy₀.₃O₁.₁₅ on 4H-SiC", "family": "amorphous insulators on GaN and silicon carbide", "design": {"channel": "4H-SiC", "host": "Sr", "guest": "Dy", "share": 0.3, "nitrogen": 0}, "what": "one periodic stack of amorphous Sr₀.₇Dy₀.₃O₁.₁₅ and 4H-SiC(0001), with two interfaces", "formula": "Dy12Sr28C120H24O58Si120", "method": "Quenched from the melt with the learned potential PET-MAD, and partly relaxed in r²SCAN (our DFT code) with the channel's inner planes held. The barriers use this stack's line-up, HSE06 edges for the channel, and dielectric-dependent PBE0 edges for the vibrating glass. The channel is two mirrored halves, whose backs are capped with hydrogen and face each other across a gap.", "check_against_measurements": {"summary": "Barriers for holes were compared with 18 photoemission values from three groups, mostly of simple oxides on GaN. A change of insulator within one group's values was 0.63 eV off, against 1.03 eV for predicting no change, but among the metal oxides alone it was hardly better than predicting no change. Barriers for electrons failed the same check (1.6 eV off, no better than no change), and oxynitrides, the interface's own dipole and the other properties are unchecked.", "properties": {"barrier for holes": {"bar": "missed, with an error in a change of 0.63 eV, where 0.5 was allowed and predicting no change gives 1.03", "least_change_taken_as_resolved": "0.65 eV"}}, "failed": {"barrier for electrons": "an error in a change of 1.63 eV, against a bar of 0.50 and 1.60 for predicting no change"}}, "known_limit": "Against 12 measured cases on GaN and SiC, ten of this method's conduction edges were within about 0.8 eV, as often high as low. MgO's was about 3 eV too low, and that of an oxide of Al and Ti 1.5 eV too high. So a change in the barrier for electrons between insulators was no better than predicting none. Where our DFT code holds a lanthanide's 4f shell in the core, it uses pslibrary's PAW files with an added f projector. That projector was set by agreement with VASP, so a repeat in VASP isn't wholly independent.", "caveats": ["The learned potential treated Dy as Y. DFT has Dy with its 4f shell in the core, so the edges leave out any 4f levels.", "By our own rule, a cell is partly crystallised if its cations' strongest Bragg peak is over half a perfect crystal's. Glassy ones have 0.15 to 0.4 of it, and some lie between.", "The hybrid's gaps of these glasses can miss those of real films by about 2 eV either way. Silica's is 9.9 eV against a measured 8.9 (Afanas'ev and Stesmans, 2000), and MgO's barriers on GaN are 2.3 eV for holes and 0.1 for electrons, against a measured 1.2 and 2.8 (Supardan and colleagues, 2019)."], "quench_ps": 13.8, "partly_crystallised": false, "strongest_bragg_peak_of_the_cations": 0.384, "barriers_ev": {"electrons": -0.278, "holes": 1.597}, "r2scan_gap_at_one_k_point_ev": 0.953, "largest_force_left_ev_angstrom": 0.321, "structure_from_learned_potential": {"lattice_angstrom": [[9.228, 5.328, 0.0], [-9.228, 5.328, 0.0], [0.0, 0.0, 48.788]], "sites_fractional": [["Si", 0.9991, 0.5091, 0.5631], ["Si", 0.1797, 0.8363, 0.5624], ["Si", 0.0058, 0.0001, 0.5647], ["Si", 0.1663, 0.3335, 0.5628], ["Si", 0.3283, 0.6622, 0.5627], ["Si", 0.3366, 0.1681, 0.5613], ["Si", 0.5001, 0.5024, 0.5634], ["Si", 0.6711, 0.8372, 0.5626], ["Si", 0.5005, 0.0003, 0.5522], ["Si", 0.6686, 0.3422, 0.5626], ["Si", 0.8351, 0.6703, 0.5632], ["Si", 0.8338, 0.1714, 0.5637], ["C", 0.1688, 0.6676, 0.5483], ["C", 0.3361, 0.0041, 0.5468], ["C", 0.1681, 0.1671, 0.5496], ["C", 0.3338, 0.4997, 0.5493], ["C", 0.4998, 0.8315, 0.5492], ["C", 0.5011, 0.3372, 0.549], ["C", 0.667, 0.669, 0.5496], ["C", 0.8378, 0.0043, 0.5503], ["C", 0.6676, 0.1709, 0.5493], ["C", 0.8327, 0.5037, 0.5487], ["C", 0.0063, 0.8349, 0.5503], ["C", 0.9998, 0.3373, 0.5503], ["Si", 0.1662, 0.666, 0.5103], ["Si", 0.3324, 0.0005, 0.5086], ["Si", 0.1663, 0.1667, 0.5107], ["Si", 0.333, 0.4993, 0.5106], ["Si", 0.4996, 0.8315, 0.5095], ["Si", 0.5002, 0.335, 0.5104], ["Si", 0.6669, 0.6668, 0.5107], ["Si", 0.8353, 0.001, 0.5111], ["Si", 0.668, 0.1687, 0.5095], ["Si", 0.8333, 0.5012, 0.5104], ["Si", 0.0007, 0.8332, 0.5112], ["Si", 0.0003, 0.3341, 0.5111], ["C", 0.1667, 0.5, 0.4973], ["C", 0.3333, 0.8333, 0.4973], ["C", 0.1667, 1.0, 0.4973], ["C", 0.3333, 0.3333, 0.4973], ["C", 0.5, 0.6667, 0.4973], ["C", 0.5, 0.1667, 0.4973], ["C", 0.6667, 0.5, 0.4973], ["C", 0.8333, 0.8333, 0.4973], ["C", 0.6667, 1.0, 0.4973], ["C", 0.8333, 0.3333, 0.4973], ["C", 0.0, 0.6667, 0.4973], ["C", 0.0, 0.1667, 0.4973], ["Si", 0.1667, 0.5, 0.4585], ["Si", 0.3333, 0.8333, 0.4585], ["Si", 0.1667, 1.0, 0.4585], ["Si", 0.3333, 0.3333, 0.4585], ["Si", 0.5, 0.6667, 0.4585], ["Si", 0.5, 0.1667, 0.4585], ["Si", 0.6667, 0.5, 0.4585], ["Si", 0.8333, 0.8333, 0.4585], ["Si", 0.6667, 1.0, 0.4585], ["Si", 0.8333, 0.3333, 0.4585], ["Si", 0.0, 0.6667, 0.4585], ["Si", 0.0, 0.1667, 0.4585], ["C", 0.1667, 0.6667, 0.4456], ["C", 0.3333, 0.0, 0.4456], ["C", 0.1667, 0.1667, 0.4456], ["C", 0.3333, 0.5, 0.4456], ["C", 0.5, 0.8333, 0.4456], ["C", 0.5, 0.3333, 0.4456], ["C", 0.6667, 0.6667, 0.4456], ["C", 0.8333, 0.0, 0.4456], ["C", 0.6667, 0.1667, 0.4456], ["C", 0.8333, 0.5, 0.4456], ["C", 0.0, 0.8333, 0.4456], ["C", 0.0, 0.3333, 0.4456], ["Si", 0.1667, 0.6667, 0.4069], ["Si", 0.3333, 0.0, 0.4069], ["Si", 0.1667, 0.1667, 0.4069], ["Si", 0.3333, 0.5, 0.4069], ["Si", 0.5, 0.8333, 0.4069], ["Si", 0.5, 0.3333, 0.4069], ["Si", 0.6667, 0.6667, 0.4069], ["Si", 0.8333, 0.0, 0.4069], ["Si", 0.6667, 0.1667, 0.4069], ["Si", 0.8333, 0.5, 0.4069], ["Si", 0.0, 0.8333, 0.4069], ["Si", 0.0, 0.3333, 0.4069], ["C", 1.0, 0.5, 0.3941], ["C", 0.1667, 0.8333, 0.3941], ["C", 0.0, 0.0, 0.3941], ["C", 0.1667, 0.3333, 0.3941], ["C", 0.3333, 0.6667, 0.3941], ["C", 0.3333, 0.1667, 0.3941], ["C", 0.5, 0.5, 0.3941], ["C", 0.6667, 0.8333, 0.3941], ["C", 0.5, 1.0, 0.3941], ["C", 0.6667, 0.3333, 0.3941], ["C", 0.8333, 0.6667, 0.3941], ["C", 0.8333, 0.1667, 0.3941], ["Si", 1.0, 0.5, 0.3553], ["Si", 0.1667, 0.8333, 0.3553], ["Si", 0.0, 0.0, 0.3553], ["Si", 0.1667, 0.3333, 0.3553], ["Si", 0.3333, 0.6667, 0.3553], ["Si", 0.3333, 0.1667, 0.3553], ["Si", 0.5, 0.5, 0.3553], ["Si", 0.6667, 0.8333, 0.3553], ["Si", 0.5, 1.0, 0.3553], ["Si", 0.6667, 0.3333, 0.3553], ["Si", 0.8333, 0.6667, 0.3553], ["Si", 0.8333, 0.1667, 0.3553], ["C", 0.1667, 0.6667, 0.3423], ["C", 0.3333, 0.0, 0.3423], ["C", 0.1667, 0.1667, 0.3423], ["C", 0.3333, 0.5, 0.3423], ["C", 0.5, 0.8333, 0.3423], ["C", 0.5, 0.3333, 0.3423], ["C", 0.6667, 0.6667, 0.3423], ["C", 0.8333, 0.0, 0.3423], ["C", 0.6667, 0.1667, 0.3423], ["C", 0.8333, 0.5, 0.3423], ["C", 0.0, 0.8333, 0.3423], ["C", 0.0, 0.3333, 0.3423], ["H", 0.1667, 0.6667, 0.3204], ["H", 0.3333, 0.0, 0.3204], ["H", 0.1667, 0.1667, 0.3204], ["H", 0.3333, 0.5, 0.3204], ["H", 0.5, 0.8333, 0.3204], ["H", 0.5, 0.3333, 0.3204], ["H", 0.6667, 0.6667, 0.3204], ["H", 0.8333, 0.0, 0.3204], ["H", 0.6667, 0.1667, 0.3204], ["H", 0.8333, 0.5, 0.3204], ["H", 0.0, 0.8333, 0.3204], ["H", 0.0, 0.3333, 0.3204], ["Si", 0.9986, 0.5088, 0.9985], ["Si", 0.1696, 0.8335, 0.0085], ["Si", 0.0088, 0.0018, 0.9997], ["Si", 0.1658, 0.3338, 0.9978], ["Si", 0.3368, 0.6667, 0.9976], ["Si", 0.3341, 0.1715, 1.0], ["Si", 0.5019, 0.5031, 0.998], ["Si", 0.6777, 0.8438, 0.9978], ["Si", 0.4962, 0.9957, 0.9976], ["Si", 0.6627, 0.3338, 0.9992], ["Si", 0.8315, 0.6659, 0.0088], ["Si", 0.8331, 0.1723, 0.9977], ["C", 0.1701, 0.6672, 0.0131], ["C", 0.3338, 0.0024, 0.0132], ["C", 0.1682, 0.1696, 0.0132], ["C", 0.3345, 0.5007, 0.0118], ["C", 0.5037, 0.8341, 0.0115], ["C", 0.5004, 0.3373, 0.0129], ["C", 0.6674, 0.6713, 0.0127], ["C", 0.8413, 0.007, 0.012], ["C", 0.6628, 0.1658, 0.0118], ["C", 0.8312, 0.499, 0.0139], ["C", 0.0008, 0.8319, 0.0145], ["C", 0.0003, 0.3402, 0.0112], ["Si", 0.1678, 0.6654, 0.0522], ["Si", 0.3347, 0.0013, 0.0523], ["Si", 0.1668, 0.1685, 0.0513], ["Si", 0.3335, 0.4996, 0.0506], ["Si", 0.5014, 0.8338, 0.0505], ["Si", 0.4995, 0.3341, 0.0513], ["Si", 0.6652, 0.6672, 0.0521], ["Si", 0.8347, 0.0024, 0.0508], ["Si", 0.6658, 0.1658, 0.0506], ["Si", 0.8325, 0.4981, 0.0526], ["Si", 0.0001, 0.8339, 0.0536], ["Si", 0.0, 0.3342, 0.0504], ["C", 0.1667, 0.5, 0.0644], ["C", 0.3333, 0.8333, 0.0644], ["C", 0.1667, 1.0, 0.0644], ["C", 0.3333, 0.3333, 0.0644], ["C", 0.5, 0.6667, 0.0644], ["C", 0.5, 0.1667, 0.0644], ["C", 0.6667, 0.5, 0.0644], ["C", 0.8333, 0.8333, 0.0644], ["C", 0.6667, 1.0, 0.0644], ["C", 0.8333, 0.3333, 0.0644], ["C", 0.0, 0.6667, 0.0644], ["C", 0.0, 0.1667, 0.0644], ["Si", 0.1667, 0.5, 0.1032], ["Si", 0.3333, 0.8333, 0.1032], ["Si", 0.1667, 1.0, 0.1032], ["Si", 0.3333, 0.3333, 0.1032], ["Si", 0.5, 0.6667, 0.1032], ["Si", 0.5, 0.1667, 0.1032], ["Si", 0.6667, 0.5, 0.1032], ["Si", 0.8333, 0.8333, 0.1032], ["Si", 0.6667, 1.0, 0.1032], ["Si", 0.8333, 0.3333, 0.1032], ["Si", 0.0, 0.6667, 0.1032], ["Si", 0.0, 0.1667, 0.1032], ["C", 0.1667, 0.6667, 0.1161], ["C", 0.3333, 0.0, 0.1161], ["C", 0.1667, 0.1667, 0.1161], ["C", 0.3333, 0.5, 0.1161], ["C", 0.5, 0.8333, 0.1161], ["C", 0.5, 0.3333, 0.1161], ["C", 0.6667, 0.6667, 0.1161], ["C", 0.8333, 0.0, 0.1161], ["C", 0.6667, 0.1667, 0.1161], ["C", 0.8333, 0.5, 0.1161], ["C", 0.0, 0.8333, 0.1161], ["C", 0.0, 0.3333, 0.1161], ["Si", 0.1667, 0.6667, 0.1548], ["Si", 0.3333, 0.0, 0.1548], ["Si", 0.1667, 0.1667, 0.1548], ["Si", 0.3333, 0.5, 0.1548], ["Si", 0.5, 0.8333, 0.1548], ["Si", 0.5, 0.3333, 0.1548], ["Si", 0.6667, 0.6667, 0.1548], ["Si", 0.8333, 0.0, 0.1548], ["Si", 0.6667, 0.1667, 0.1548], ["Si", 0.8333, 0.5, 0.1548], ["Si", 0.0, 0.8333, 0.1548], ["Si", 0.0, 0.3333, 0.1548], ["C", 1.0, 0.5, 0.1676], ["C", 0.1667, 0.8333, 0.1676], ["C", 0.0, 0.0, 0.1676], ["C", 0.1667, 0.3333, 0.1676], ["C", 0.3333, 0.6667, 0.1676], ["C", 0.3333, 0.1667, 0.1676], ["C", 0.5, 0.5, 0.1676], ["C", 0.6667, 0.8333, 0.1676], ["C", 0.5, 1.0, 0.1676], ["C", 0.6667, 0.3333, 0.1676], ["C", 0.8333, 0.6667, 0.1676], ["C", 0.8333, 0.1667, 0.1676], ["Si", 1.0, 0.5, 0.2064], ["Si", 0.1667, 0.8333, 0.2064], ["Si", 0.0, 0.0, 0.2064], ["Si", 0.1667, 0.3333, 0.2064], ["Si", 0.3333, 0.6667, 0.2064], ["Si", 0.3333, 0.1667, 0.2064], ["Si", 0.5, 0.5, 0.2064], ["Si", 0.6667, 0.8333, 0.2064], ["Si", 0.5, 1.0, 0.2064], ["Si", 0.6667, 0.3333, 0.2064], ["Si", 0.8333, 0.6667, 0.2064], ["Si", 0.8333, 0.1667, 0.2064], ["C", 0.1667, 0.6667, 0.2194], ["C", 0.3333, 0.0, 0.2194], ["C", 0.1667, 0.1667, 0.2194], ["C", 0.3333, 0.5, 0.2194], ["C", 0.5, 0.8333, 0.2194], ["C", 0.5, 0.3333, 0.2194], ["C", 0.6667, 0.6667, 0.2194], ["C", 0.8333, 0.0, 0.2194], ["C", 0.6667, 0.1667, 0.2194], ["C", 0.8333, 0.5, 0.2194], ["C", 0.0, 0.8333, 0.2194], ["C", 0.0, 0.3333, 0.2194], ["H", 0.1667, 0.6667, 0.2413], ["H", 0.3333, 0.0, 0.2413], ["H", 0.1667, 0.1667, 0.2413], ["H", 0.3333, 0.5, 0.2413], ["H", 0.5, 0.8333, 0.2413], ["H", 0.5, 0.3333, 0.2413], ["H", 0.6667, 0.6667, 0.2413], ["H", 0.8333, 0.0, 0.2413], ["H", 0.6667, 0.1667, 0.2413], ["H", 0.8333, 0.5, 0.2413], ["H", 0.0, 0.8333, 0.2413], ["H", 0.0, 0.3333, 0.2413], ["O", 0.2329, 0.4212, 0.7279], ["O", 0.6796, 0.6341, 0.9036], ["O", 0.2304, 0.8591, 0.5938], ["Sr", 0.3253, 0.1215, 0.68], ["O", 0.2087, 0.1313, 0.7216], ["O", 0.2303, 0.7711, 0.7294], ["O", 0.962, 0.7957, 0.7183], ["Sr", 0.8392, 0.0216, 0.6244], ["O", 0.3452, 0.1568, 0.5944], ["Sr", 0.7895, 0.5765, 0.7488], ["O", 0.3913, 0.6087, 0.8375], ["O", 0.66, 0.5524, 0.8297], ["Sr", 0.6882, 0.3491, 0.6879], ["Dy", 0.4952, 0.7191, 0.6266], ["O", 0.8762, 0.1391, 0.7405], ["O", 0.7892, 0.3896, 0.7772], ["O", 0.0174, 0.9098, 0.9098], ["O", 0.3225, 0.658, 0.9649], ["O", 0.6625, 0.2633, 0.8386], ["Sr", 0.5221, 0.7134, 0.933], ["O", 0.2012, 0.2657, 0.6601], ["O", 0.577, 0.9387, 0.6453], ["O", 0.8124, 0.1733, 0.5966], ["Sr", 0.0511, 0.8006, 0.6243], ["Dy", 0.4867, 0.1369, 0.8693], ["Sr", 0.6183, 0.1223, 0.7514], ["Sr", 0.1223, 0.4914, 0.9329], ["O", 0.5104, 0.2933, 0.6466], ["O", 0.1621, 0.3235, 0.9648], ["O", 0.7017, 0.8504, 0.9653], ["O", 0.9922, 0.5472, 0.9669], ["Sr", 0.0556, 0.2068, 0.7036], ["Dy", 0.37, 0.3236, 0.7451], ["O", 0.0705, 0.5076, 0.8452], ["O", 0.6769, 0.9509, 0.7897], ["Sr", 0.8532, 0.4996, 0.8229], ["Sr", 0.702, 0.0588, 0.8333], ["Sr", 0.5034, 0.5125, 0.8677], ["Sr", 0.511, 0.3105, 0.8069], ["Sr", 0.5332, 0.107, 0.6156], ["O", 0.404, 0.1618, 0.9089], ["Sr", 0.0891, 0.096, 0.8724], ["O", 0.9981, 0.5353, 0.5954], ["O", 0.0419, 0.2632, 0.9037], ["Dy", 0.4278, 0.8697, 0.6813], ["O", 0.8282, 0.6721, 0.5964], ["O", 0.6663, 0.3439, 0.5957], ["O", 0.6706, 0.3536, 0.9666], ["Dy", 0.8436, 0.9493, 0.7645], ["O", 0.3111, 0.6431, 0.6571], ["O", 0.339, 0.1669, 0.9674], ["O", 0.5214, 0.0931, 0.7027], ["O", 0.9041, 0.4745, 0.7159], ["Sr", 0.1924, 0.9635, 0.8186], ["O", 0.6891, 0.1457, 0.888], ["Sr", 0.7133, 0.7211, 0.6986], ["O", 0.3247, 0.2144, 0.8444], ["Sr", 0.1892, 0.3768, 0.8219], ["Dy", 0.2773, 0.6839, 0.8617], ["O", 0.1698, 0.3308, 0.5963], ["O", 0.6845, 0.7331, 0.7539], ["O", 0.3863, 0.1313, 0.7676], ["O", 0.006, 0.8498, 0.8495], ["O", 0.3812, 0.436, 0.7834], ["Dy", 0.0466, 0.6851, 0.6944], ["Dy", 0.9182, 0.3194, 0.8763], ["O", 0.033, 0.9753, 0.9683], ["Sr", 0.5732, 0.6738, 0.8019], ["O", 0.9348, 0.5403, 0.9011], ["Dy", 0.1783, 0.9425, 0.7442], ["Sr", 0.392, 0.6752, 0.7447], ["Sr", 0.3509, 0.3286, 0.9353], ["Dy", 0.692, 0.5139, 0.6271], ["O", 0.6647, 0.8409, 0.5957], ["O", 0.5196, 0.5187, 0.965], ["O", 0.4964, 0.498, 0.5976], ["Sr", 0.2276, 0.9581, 0.9388], ["O", 0.5094, 0.7529, 0.7046], ["O", 0.8251, 0.1742, 0.9649], ["O", 0.0335, 0.9192, 0.7776], ["O", 0.5958, 0.6223, 0.6525], ["Sr", 0.7942, 0.5707, 0.9423], ["Dy", 0.3248, 0.3004, 0.6213], ["Sr", 0.1195, 0.4812, 0.6262], ["O", 0.4672, 0.9808, 0.9652], ["O", 0.2156, 0.8712, 0.6688], ["Sr", 0.3816, 0.5008, 0.6835], ["O", 0.9568, 0.1905, 0.8446], ["O", 0.3321, 0.612, 0.8987], ["Sr", 0.6283, 0.1665, 0.9357], ["O", 0.0104, 0.996, 0.5981], ["O", 0.5607, 0.4449, 0.7176], ["Dy", 0.9023, 0.7221, 0.8846], ["O", 0.3269, 0.652, 0.5957], ["Sr", 0.9912, 0.3953, 0.7509], ["O", 0.8713, 0.5884, 0.6597], ["O", 0.3716, 0.9217, 0.8508], ["Sr", 0.9229, 0.0569, 0.9371]]}, "structure_after_r2scan": {"lattice_angstrom": [[9.228, 5.328, 0.0], [-9.228, 5.328, 0.0], [0.0, 0.0, 48.788]], "sites_fractional": [["Si", 0.9983, 0.5081, 0.5626], ["Si", 0.1796, 0.8354, 0.5622], ["Si", 0.0042, 0.9968, 0.5645], ["Si", 0.1651, 0.331, 0.5622], ["Si", 0.3262, 0.6591, 0.5623], ["Si", 0.3347, 0.1659, 0.5605], ["Si", 0.4973, 0.498, 0.5631], ["Si", 0.6683, 0.8337, 0.5622], ["Si", 0.4994, 0.9974, 0.5519], ["Si", 0.6659, 0.336, 0.5622], ["Si", 0.8309, 0.6656, 0.5632], ["Si", 0.8339, 0.1683, 0.5638], ["C", 0.1677, 0.6665, 0.5482], ["C", 0.3354, 0.0022, 0.5465], ["C", 0.166, 0.1644, 0.5492], ["C", 0.3324, 0.4971, 0.549], ["C", 0.4979, 0.8288, 0.549], ["C", 0.5001, 0.3345, 0.5488], ["C", 0.6647, 0.6659, 0.5496], ["C", 0.8363, 0.0012, 0.5504], ["C", 0.6673, 0.1672, 0.5492], ["C", 0.8303, 0.5001, 0.5488], ["C", 0.0039, 0.8311, 0.5506], ["C", 0.9989, 0.3359, 0.5504], ["Si", 0.166, 0.6658, 0.5102], ["Si", 0.3324, 0.0002, 0.5085], ["Si", 0.166, 0.1663, 0.5106], ["Si", 0.3328, 0.4989, 0.5105], ["Si", 0.4992, 0.8311, 0.5094], ["Si", 0.5002, 0.3347, 0.5104], ["Si", 0.6666, 0.6661, 0.5108], ["Si", 0.8351, 0.0004, 0.5112], ["Si", 0.6677, 0.1679, 0.5094], ["Si", 0.8327, 0.5007, 0.5105], ["Si", 0.0003, 0.8322, 0.5113], ["Si", 0.0001, 0.3338, 0.5111], ["C", 0.1667, 0.5, 0.4973], ["C", 0.3333, 0.8333, 0.4973], ["C", 0.1667, 1.0, 0.4973], ["C", 0.3333, 0.3333, 0.4973], ["C", 0.5, 0.6667, 0.4973], ["C", 0.5, 0.1667, 0.4973], ["C", 0.6667, 0.5, 0.4973], ["C", 0.8333, 0.8333, 0.4973], ["C", 0.6667, 1.0, 0.4973], ["C", 0.8333, 0.3333, 0.4973], ["C", 0.0, 0.6667, 0.4973], ["C", 0.0, 0.1667, 0.4973], ["Si", 0.1667, 0.5, 0.4585], ["Si", 0.3333, 0.8333, 0.4585], ["Si", 0.1667, 1.0, 0.4585], ["Si", 0.3333, 0.3333, 0.4585], ["Si", 0.5, 0.6667, 0.4585], ["Si", 0.5, 0.1667, 0.4585], ["Si", 0.6667, 0.5, 0.4585], ["Si", 0.8333, 0.8333, 0.4585], ["Si", 0.6667, 1.0, 0.4585], ["Si", 0.8333, 0.3333, 0.4585], ["Si", 0.0, 0.6667, 0.4585], ["Si", 0.0, 0.1667, 0.4585], ["C", 0.1667, 0.6667, 0.4456], ["C", 0.3333, 0.0, 0.4456], ["C", 0.1667, 0.1667, 0.4456], ["C", 0.3333, 0.5, 0.4456], ["C", 0.5, 0.8333, 0.4456], ["C", 0.5, 0.3333, 0.4456], ["C", 0.6667, 0.6667, 0.4456], ["C", 0.8333, 0.0, 0.4456], ["C", 0.6667, 0.1667, 0.4456], ["C", 0.8333, 0.5, 0.4456], ["C", 0.0, 0.8333, 0.4456], ["C", 0.0, 0.3333, 0.4456], ["Si", 0.1667, 0.6667, 0.4069], ["Si", 0.3333, 0.0, 0.4069], ["Si", 0.1667, 0.1667, 0.4069], ["Si", 0.3333, 0.5, 0.4069], ["Si", 0.5, 0.8333, 0.4069], ["Si", 0.5, 0.3333, 0.4069], ["Si", 0.6667, 0.6667, 0.4069], ["Si", 0.8333, 0.0, 0.4069], ["Si", 0.6667, 0.1667, 0.4069], ["Si", 0.8333, 0.5, 0.4069], ["Si", 0.0, 0.8333, 0.4069], ["Si", 0.0, 0.3333, 0.4069], ["C", 1.0, 0.5, 0.3941], ["C", 0.1667, 0.8333, 0.3941], ["C", 0.0, 0.0, 0.3941], ["C", 0.1667, 0.3333, 0.3941], ["C", 0.3333, 0.6667, 0.3941], ["C", 0.3333, 0.1667, 0.3941], ["C", 0.5, 0.5, 0.3941], ["C", 0.6667, 0.8333, 0.3941], ["C", 0.5, 1.0, 0.3941], ["C", 0.6667, 0.3333, 0.3941], ["C", 0.8333, 0.6667, 0.3941], ["C", 0.8333, 0.1667, 0.3941], ["Si", 1.0, 0.5, 0.3553], ["Si", 0.1667, 0.8333, 0.3553], ["Si", 0.0, 0.0, 0.3553], ["Si", 0.1667, 0.3333, 0.3553], ["Si", 0.3333, 0.6667, 0.3553], ["Si", 0.3333, 0.1667, 0.3553], ["Si", 0.5, 0.5, 0.3553], ["Si", 0.6667, 0.8333, 0.3553], ["Si", 0.5, 1.0, 0.3553], ["Si", 0.6667, 0.3333, 0.3553], ["Si", 0.8333, 0.6667, 0.3553], ["Si", 0.8333, 0.1667, 0.3553], ["C", 0.1667, 0.6667, 0.3423], ["C", 0.3333, 0.0, 0.3423], ["C", 0.1667, 0.1667, 0.3423], ["C", 0.3333, 0.5, 0.3423], ["C", 0.5, 0.8333, 0.3423], ["C", 0.5, 0.3333, 0.3423], ["C", 0.6667, 0.6667, 0.3423], ["C", 0.8333, 0.0, 0.3423], ["C", 0.6667, 0.1667, 0.3423], ["C", 0.8333, 0.5, 0.3423], ["C", 0.0, 0.8333, 0.3423], ["C", 0.0, 0.3333, 0.3423], ["H", 0.1667, 0.6667, 0.3204], ["H", 0.3333, 0.0, 0.3204], ["H", 0.1667, 0.1667, 0.3204], ["H", 0.3333, 0.5, 0.3204], ["H", 0.5, 0.8333, 0.3204], ["H", 0.5, 0.3333, 0.3204], ["H", 0.6667, 0.6667, 0.3204], ["H", 0.8333, 0.0, 0.3204], ["H", 0.6667, 0.1667, 0.3204], ["H", 0.8333, 0.5, 0.3204], ["H", 0.0, 0.8333, 0.3204], ["H", 0.0, 0.3333, 0.3204], ["Si", 0.9966, 0.5108, 0.9986], ["Si", 0.1675, 0.832, 0.0088], ["Si", 0.007, 0.0014, 0.9997], ["Si", 0.1634, 0.3321, 0.9983], ["Si", 0.3303, 0.6642, 0.9983], ["Si", 0.3331, 0.1709, 0.9991], ["Si", 0.4957, 0.4999, 0.9979], ["Si", 0.6746, 0.8382, 0.9976], ["Si", 0.4966, 0.9949, 0.9969], ["Si", 0.6623, 0.336, 0.9988], ["Si", 0.8315, 0.6649, 0.0103], ["Si", 0.8318, 0.1721, 0.997], ["C", 0.1672, 0.6664, 0.0138], ["C", 0.3333, 0.0013, 0.0124], ["C", 0.1672, 0.1682, 0.0131], ["C", 0.3313, 0.4996, 0.0121], ["C", 0.5019, 0.832, 0.0109], ["C", 0.4982, 0.3361, 0.0125], ["C", 0.6653, 0.6679, 0.0124], ["C", 0.838, 0.0049, 0.0113], ["C", 0.6622, 0.1662, 0.011], ["C", 0.8297, 0.498, 0.0144], ["C", 0.9998, 0.8325, 0.0149], ["C", 0.9981, 0.3396, 0.0109], ["Si", 0.1674, 0.6654, 0.0525], ["Si", 0.3346, 0.001, 0.052], ["Si", 0.1668, 0.1682, 0.0512], ["Si", 0.3329, 0.4992, 0.0506], ["Si", 0.5013, 0.8336, 0.0502], ["Si", 0.4987, 0.3337, 0.0509], ["Si", 0.6645, 0.6661, 0.0522], ["Si", 0.8343, 0.0024, 0.0504], ["Si", 0.6656, 0.1659, 0.0502], ["Si", 0.8321, 0.4976, 0.0528], ["Si", 0.0002, 0.8341, 0.0539], ["Si", 0.9995, 0.3343, 0.0502], ["C", 0.1667, 0.5, 0.0644], ["C", 0.3333, 0.8333, 0.0644], ["C", 0.1667, 1.0, 0.0644], ["C", 0.3333, 0.3333, 0.0644], ["C", 0.5, 0.6667, 0.0644], ["C", 0.5, 0.1667, 0.0644], ["C", 0.6667, 0.5, 0.0644], ["C", 0.8333, 0.8333, 0.0644], ["C", 0.6667, 1.0, 0.0644], ["C", 0.8333, 0.3333, 0.0644], ["C", 0.0, 0.6667, 0.0644], ["C", 0.0, 0.1667, 0.0644], ["Si", 0.1667, 0.5, 0.1032], ["Si", 0.3333, 0.8333, 0.1032], ["Si", 0.1667, 1.0, 0.1032], ["Si", 0.3333, 0.3333, 0.1032], ["Si", 0.5, 0.6667, 0.1032], ["Si", 0.5, 0.1667, 0.1032], ["Si", 0.6667, 0.5, 0.1032], ["Si", 0.8333, 0.8333, 0.1032], ["Si", 0.6667, 1.0, 0.1032], ["Si", 0.8333, 0.3333, 0.1032], ["Si", 0.0, 0.6667, 0.1032], ["Si", 0.0, 0.1667, 0.1032], ["C", 0.1667, 0.6667, 0.1161], ["C", 0.3333, 0.0, 0.1161], ["C", 0.1667, 0.1667, 0.1161], ["C", 0.3333, 0.5, 0.1161], ["C", 0.5, 0.8333, 0.1161], ["C", 0.5, 0.3333, 0.1161], ["C", 0.6667, 0.6667, 0.1161], ["C", 0.8333, 0.0, 0.1161], ["C", 0.6667, 0.1667, 0.1161], ["C", 0.8333, 0.5, 0.1161], ["C", 0.0, 0.8333, 0.1161], ["C", 0.0, 0.3333, 0.1161], ["Si", 0.1667, 0.6667, 0.1548], ["Si", 0.3333, 0.0, 0.1548], ["Si", 0.1667, 0.1667, 0.1548], ["Si", 0.3333, 0.5, 0.1548], ["Si", 0.5, 0.8333, 0.1548], ["Si", 0.5, 0.3333, 0.1548], ["Si", 0.6667, 0.6667, 0.1548], ["Si", 0.8333, 0.0, 0.1548], ["Si", 0.6667, 0.1667, 0.1548], ["Si", 0.8333, 0.5, 0.1548], ["Si", 0.0, 0.8333, 0.1548], ["Si", 0.0, 0.3333, 0.1548], ["C", 1.0, 0.5, 0.1676], ["C", 0.1667, 0.8333, 0.1676], ["C", 0.0, 0.0, 0.1676], ["C", 0.1667, 0.3333, 0.1676], ["C", 0.3333, 0.6667, 0.1676], ["C", 0.3333, 0.1667, 0.1676], ["C", 0.5, 0.5, 0.1676], ["C", 0.6667, 0.8333, 0.1676], ["C", 0.5, 1.0, 0.1676], ["C", 0.6667, 0.3333, 0.1676], ["C", 0.8333, 0.6667, 0.1676], ["C", 0.8333, 0.1667, 0.1676], ["Si", 1.0, 0.5, 0.2064], ["Si", 0.1667, 0.8333, 0.2064], ["Si", 0.0, 0.0, 0.2064], ["Si", 0.1667, 0.3333, 0.2064], ["Si", 0.3333, 0.6667, 0.2064], ["Si", 0.3333, 0.1667, 0.2064], ["Si", 0.5, 0.5, 0.2064], ["Si", 0.6667, 0.8333, 0.2064], ["Si", 0.5, 1.0, 0.2064], ["Si", 0.6667, 0.3333, 0.2064], ["Si", 0.8333, 0.6667, 0.2064], ["Si", 0.8333, 0.1667, 0.2064], ["C", 0.1667, 0.6667, 0.2194], ["C", 0.3333, 0.0, 0.2194], ["C", 0.1667, 0.1667, 0.2194], ["C", 0.3333, 0.5, 0.2194], ["C", 0.5, 0.8333, 0.2194], ["C", 0.5, 0.3333, 0.2194], ["C", 0.6667, 0.6667, 0.2194], ["C", 0.8333, 0.0, 0.2194], ["C", 0.6667, 0.1667, 0.2194], ["C", 0.8333, 0.5, 0.2194], ["C", 0.0, 0.8333, 0.2194], ["C", 0.0, 0.3333, 0.2194], ["H", 0.1667, 0.6667, 0.2413], ["H", 0.3333, 0.0, 0.2413], ["H", 0.1667, 0.1667, 0.2413], ["H", 0.3333, 0.5, 0.2413], ["H", 0.5, 0.8333, 0.2413], ["H", 0.5, 0.3333, 0.2413], ["H", 0.6667, 0.6667, 0.2413], ["H", 0.8333, 0.0, 0.2413], ["H", 0.6667, 0.1667, 0.2413], ["H", 0.8333, 0.5, 0.2413], ["H", 0.0, 0.8333, 0.2413], ["H", 0.0, 0.3333, 0.2413], ["O", 0.2043, 0.3719, 0.7273], ["O", 0.6784, 0.5738, 0.9028], ["O", 0.2319, 0.8604, 0.5937], ["Sr", 0.2956, 0.0792, 0.6784], ["O", 0.1766, 0.0806, 0.7201], ["O", 0.1778, 0.7038, 0.7334], ["O", 0.9301, 0.7479, 0.7168], ["Sr", 0.8353, 0.0076, 0.624], ["O", 0.3411, 0.1521, 0.5935], ["Sr", 0.7613, 0.5292, 0.7483], ["O", 0.3693, 0.5357, 0.841], ["O", 0.6333, 0.4766, 0.8287], ["Sr", 0.6572, 0.3118, 0.6858], ["Dy", 0.4887, 0.6937, 0.6252], ["O", 0.8417, 0.0841, 0.7411], ["O", 0.7514, 0.3317, 0.7749], ["O", 0.9947, 0.8386, 0.9138], ["O", 0.3047, 0.6544, 0.9657], ["O", 0.622, 0.1766, 0.836], ["Sr", 0.4903, 0.7161, 0.9348], ["O", 0.1729, 0.2259, 0.6594], ["O", 0.563, 0.9112, 0.6451], ["O", 0.8173, 0.1698, 0.5969], ["Sr", 0.0412, 0.766, 0.623], ["Dy", 0.4579, 0.071, 0.8685], ["Sr", 0.5895, 0.0859, 0.747], ["Sr", 0.095, 0.463, 0.9351], ["O", 0.489, 0.2645, 0.6458], ["O", 0.1587, 0.3195, 0.9655], ["O", 0.6952, 0.8305, 0.9648], ["O", 0.9891, 0.5557, 0.9673], ["Sr", 0.024, 0.157, 0.7034], ["Dy", 0.3392, 0.2721, 0.7438], ["O", 0.0518, 0.4358, 0.8421], ["O", 0.6637, 0.8777, 0.7963], ["Sr", 0.8181, 0.4129, 0.8228], ["Sr", 0.6845, 0.9857, 0.8388], ["Sr", 0.4963, 0.4473, 0.8689], ["Sr", 0.4807, 0.2398, 0.805], ["Sr", 0.5145, 0.0859, 0.6145], ["O", 0.3779, 0.132, 0.9057], ["Sr", 0.0832, 0.0337, 0.8754], ["O", 0.9982, 0.5384, 0.595], ["O", 0.0482, 0.2212, 0.9049], ["Dy", 0.4076, 0.8318, 0.6789], ["O", 0.8168, 0.6603, 0.5967], ["O", 0.659, 0.3279, 0.5953], ["O", 0.6754, 0.366, 0.9665], ["Dy", 0.8147, 0.897, 0.7664], ["O", 0.3008, 0.6098, 0.6549], ["O", 0.3386, 0.1664, 0.9664], ["O", 0.4947, 0.054, 0.7], ["O", 0.871, 0.4226, 0.7143], ["Sr", 0.1613, 0.8887, 0.8189], ["O", 0.6817, 0.1051, 0.8899], ["Sr", 0.6819, 0.685, 0.7003], ["O", 0.3014, 0.1305, 0.8428], ["Sr", 0.1708, 0.3058, 0.823], ["Dy", 0.247, 0.6079, 0.8643], ["O", 0.1676, 0.3251, 0.5957], ["O", 0.6553, 0.6846, 0.7534], ["O", 0.3583, 0.0779, 0.7638], ["O", 0.991, 0.7924, 0.8521], ["O", 0.3522, 0.3733, 0.7833], ["Dy", 0.0169, 0.6378, 0.6942], ["Dy", 0.918, 0.2658, 0.8774], ["O", 0.0273, 0.9705, 0.9683], ["Sr", 0.5466, 0.6075, 0.8033], ["O", 0.9605, 0.49, 0.8952], ["Dy", 0.1447, 0.8916, 0.7437], ["Sr", 0.3555, 0.624, 0.745], ["Sr", 0.329, 0.322, 0.9332], ["Dy", 0.6808, 0.4916, 0.6263], ["O", 0.6572, 0.8337, 0.5953], ["O", 0.5059, 0.5171, 0.9647], ["O", 0.4896, 0.4885, 0.5976], ["Sr", 0.2218, 0.9437, 0.9411], ["O", 0.4745, 0.7129, 0.7053], ["O", 0.825, 0.1734, 0.9638], ["O", 0.0052, 0.8664, 0.7776], ["O", 0.5804, 0.5911, 0.6531], ["Sr", 0.7692, 0.6095, 0.9481], ["Dy", 0.3121, 0.2839, 0.6211], ["Sr", 0.1002, 0.4583, 0.6252], ["O", 0.4737, 0.9798, 0.964], ["O", 0.1916, 0.825, 0.6698], ["Sr", 0.3561, 0.4627, 0.6828], ["O", 0.9438, 0.1223, 0.8479], ["O", 0.3153, 0.555, 0.9025], ["Sr", 0.6246, 0.1797, 0.9348], ["O", 0.0088, 0.9904, 0.5978], ["O", 0.5296, 0.3996, 0.7168], ["Dy", 0.9009, 0.6576, 0.8865], ["O", 0.3213, 0.6461, 0.5952], ["Sr", 0.961, 0.3483, 0.7497], ["O", 0.8575, 0.5454, 0.6578], ["O", 0.3468, 0.846, 0.8554], ["Sr", 0.9008, 0.0329, 0.9375]]}, "definitions": "The barrier for holes is the channel's valence edge less the insulator's, and that for electrons is the insulator's conduction edge less the channel's. By our own rule, the glass's valence edge passes over one filled level for every 20 anions, which in oxides usually puts it 0.2 to 0.7 eV under the highest, and with nitrogen can put it further. Its conduction edge passes over up to as many empty levels that are spread over fewer than ten atoms.", "run_times": ["r²SCAN and HSE06 on the channel's crystal in our DFT code (8 atoms): 8 s on 16 vCPUs (Intel Xeon).", "melt, quench and vibrations of the glass with PET-MAD, 6 runs (99 atoms): 1,023 to 1,718 s each on 4 vCPUs (AMD EPYC, Intel Xeon).", "r²SCAN relaxation of the glass in our DFT code, 6 runs (99 atoms): 193 to 732 s each on 16 vCPUs (Intel Xeon).", "levels of the glass in our DFT code, once with HSE06 and twice with dielectric-dependent PBE0, 6 runs (99 atoms): 386 to 774 s each on 16 vCPUs (Intel Xeon).", "melt and quench of the insulator on the channel with PET-MAD, 10 runs (266 atoms): 565 to 1,696 s each on 16 vCPUs (AMD EPYC, Intel Xeon).", "r²SCAN relaxation of the stack in our DFT code, 10 runs (362 atoms): 234 to 939 s each on 16 vCPUs (AMD EPYC, Intel Xeon)."]}